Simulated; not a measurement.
{"formula": "AgAlTeSe", "space_group": "I2_12_12_1", "property": "band gap under pressure", "method": {"name": "r²SCAN+rVV10, from cells of slightly less and more volume with the shape and atoms relaxed, at 0 K", "program": "dft", "known_error": "In our tests of r²SCAN on nine mostly stiff crystals without moments, the gap's dE/d ln V was on average 1.0 eV from the measured one and its dE/dP 7 meV per GPa, though a soft crystal's error per GPa can be many times that."}, "notes": ["The slopes leave out spin–orbit coupling, which can change them.", "The remaining notes are on the crystal's structure and ground state.", "r²SCAN+rVV10 puts Cu's and Ag's filled d levels too high, so such a compound's gap is typically 0.6 to 1.1 eV too narrow, and can close.", "With spin–orbit coupling a gap in r²SCAN+rVV10 is usually too narrow, so it needn't be nearer the real one than the gap without."], "values": {"gap_slope_with_pressure_meV_per_GPa": 37.1, "gap_slope_with_log_volume_eV": -1.99, "least_direct_gap_slope_with_log_volume_eV": -1.99, "hydrostatic_bulk_modulus_GPa": 53.5}, "structure": {"cell": {"a": 6.078, "b": 6.281, "c": 11.382}, "sites": [["Ag", "4c", 0, 0.25, 0.1107], ["Al", "4c", 0, 0.25, 0.6164], ["Te", "4a", 0.7328, 0, 0.25], ["Se", "4b", 0.25, 0.9593, 0]], "relaxed_in": "r²SCAN+rVV10", "starting_structure": "a calculated one, made by putting other elements into a structure from the Materials Project or the Crystallography Open Database and relaxing it with the learned potential PET-OMat"}, "ground_state": {"method": "r²SCAN+rVV10", "program": "dft", "energy_above_hull_meV_per_atom": 27, "band_gap_eV": 1.59, "band_gap_with_spin_orbit_eV": 1.45, "magnetic_order": "none"}, "notes_on_the_results": {"notes": ["With 2% less and more volume (steps of 0.02 in ln V), and the shape and atoms relaxed, the pressure changes by +1.12 and −1.02 GPa, which is a bulk modulus of 53.5 GPa. Each 1% of volume changes a by 0.35%, b by 0.25% and c by 0.40%.", "The r²SCAN+rVV10 gap changes by +39 meV when squeezed and by −41 meV when stretched, so dE/d ln V is −1.99 eV and dE/dP is 37.1 meV per GPa.", "The gap stays direct, so the least direct gap has nearly the same slope."]}, "run_times": {"this_property": ["r²SCAN+rVV10 relaxation in a fixed cell, 8 runs (8 atoms, 180 k-points): from 9 s (1 step) to 21 s (5 steps) on 16 vCPUs (AMD EPYC), summing to 2.0 min.", "r²SCAN+rVV10 single point with band energies, 3 runs (8 atoms, 48 k-points, bands at 35 k-points): 16 to 19 s each on 4 vCPUs (AMD EPYC), summing to 51 s.", "Together these used 36 vCPU-minutes."]}}